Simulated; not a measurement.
{"formula": "Rb4AcNp3O12", "space_group": "C2/m", "property": "Bader charges", "method": {"name": "r²SCAN+U (U = 1 eV on Np), with Bader's analysis of the density", "program": "our DFT code", "known_error": "In our tests on over 100 crystals, our DFT code's and VASP's mean charges of an element differed by 0.01 e in the median, and by about 0.3 e at most, in perchlorates, where our DFT code's match a calculation with all the electrons."}, "notes": ["Sites are numbered by element in the order of the structure's list, and are given only where an element's atoms differ by 0.05 e or more.", "A Bader charge is not an oxidation state: in a salt it's usually smaller, and in an alloy it also counts how the atoms share the space.", "Our own script averages the atoms' charges, and gives any maximum of the density on a bond between two like atoms of a non-metal or metalloid to those atoms.", "The values leave out spin–orbit coupling.", "The remaining notes are on the crystal's structure and ground state.", "The ground state's moments on neptunium are the spins alone, without the orbital moments that spin–orbit coupling brings. The real moments on neptunium, and their order, may be quite different, or they may vanish.", "With spin–orbit coupling a gap in r²SCAN+U is usually too narrow, so it needn't be nearer the real one than the gap without.", "r²SCAN+U can choose the wrong magnetic order, or give one to a crystal that really has none.", "With a U, an order of the f orbitals can distort a crystal far more than it really does."], "caution": "The crystal's structure or ground state is in some doubt; see the notes after the results.", "values": {"mean_charges_e": {"Rb": 0.85, "Ac": 2.32, "Np": 2.78, "O": -1.17}, "charges_of_unlike_sites_e": {"Np1": 2.7, "Np2": 2.82}, "mean_basin_volumes_Å3": {"Rb": 23.3, "Ac": 21.0, "Np": 14.6, "O": 15.3}}, "structure": {"cell": {"a": 8.788, "b": 12.458, "c": 7.615, "beta": 125.11}, "sites": [["Rb", "2a", 0, 0, 0], ["Rb", "2b", 0, 0.5, 0], ["Rb", "4f", 0.25, 0.25, 0.5], ["Ac", "2c", 0, 0, 0.5], ["Np", "2d", 0, 0.5, 0.5], ["Np", "4e", 0.25, 0.25, 0], ["O", "4g", 0, 0.2499, 0], ["O", "4i", 0.2775, 0, 0.4967], ["O", "8j", 0.1311, 0.3691, 0.7619], ["O", "8j", 0.1382, 0.1378, 0.7755]], "relaxed_in": "r²SCAN+U (U = 1 eV on Np)", "starting_structure": "a calculated one from the Alexandria database"}, "ground_state": {"method": "r²SCAN+U", "program": "our DFT code", "energy_above_hull_meV_per_atom": 29, "magnetic_order": "antiferromagnetic"}, "notes_on_the_results": {"notes": ["The remaining notes are on the crystal's structure and ground state.", "The crystal's structure is within 0.1 Å of space group I4/mmm.", "The crystal's relaxation began in space group Im-3m with 20 atoms in the primitive cell, and didn't keep that symmetry.", "The ground state's band edges weren't searched for again with spin–orbit coupling, so its gap with that may be too wide."]}, "run_times": {"this_property": ["Our DFT code, r²SCAN+U single point with Bader charges (40 atoms, 54 k-points, spin-polarised): 92 s on 16 vCPUs (Intel Xeon)."]}}